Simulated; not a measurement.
{"formula": "Hf2AgN", "space_group": "Cmcm", "property": "orbital make-up of the electronic states", "method": {"name": "r²SCAN, with Löwdin's projections of the states", "program": "our DFT code", "known_error": "In our tests on 61 crystals, our DFT code and VASP agreed within 0.05 eV on a centre and 1 point on a share nine times in ten, but another choice of orbitals often changes a share by 10 to 60% of itself, and typically moves a centre by 0.1 eV, or by 0.3 for an early metal's d and 0.7 for a metal's p."}, "notes": ["Our DFT code projects the states on free atoms' orbitals, made orthogonal by Löwdin's method, and our own script averages over energy, so counts and shares are approximate.", "A shell's centre is the mean energy of the middle 80% of its filled states, over all its element's atoms, and its marks are the means around their 10% and 90% points. Its count includes its share of the bonds, so a formally empty shell has one too.", "What a shell has below the lowest energy that is counted, as in the 2s bands of N, O and F, is left out, so its count can be short.", "Energies are from the Fermi level, and states are counted down to −12 eV. A shell may have gaps between its marks, so its centre is a mean and needn't be a level. Weight in a distant band can pull a mark far out, and the centre too.", "Densities of states are of both spins, and are converged to about 5%, except beside narrow peaks and in dips. Those at the Fermi level are averaged over about 0.1 eV, so beside a steep edge they take in its tail.", "The rest of the states lies in shells that aren't named, such as most elements' outer s, or in no orbital, as between the atoms. Most metals' empty p shells aren't projected on, so their neighbours' counts and shares take in part of that weight.", "These states are calculated without spin–orbit coupling, which would split Hf 5d."], "values": {"filled_shells": {"Hf 5d": {"electrons_per_atom": 2.8, "centre_eV": -2.93, "lower_mark_eV": -6.6, "upper_mark_eV": -0.5}, "Ag 4d": {"electrons_per_atom": 9.7, "centre_eV": -5.27, "lower_mark_eV": -6.2, "upper_mark_eV": -4.2}, "N 2p": {"electrons_per_atom": 4.0, "centre_eV": -5.75, "lower_mark_eV": -7.2, "upper_mark_eV": -4.1}}, "states_at_the_fermi_level_per_eV_per_atom": 0.3, "mean_states_per_eV_per_atom_in_ranges_from_the_fermi_level": {"−1.5 to 0 eV": 0.51, "−0.3 to 0 eV": 0.32, "0 to 0.3 eV": 0.29, "0 to 1.5 eV": 0.47}, "shares_at_the_fermi_level_percent": {"Hf 5d": 73, "N 2p": 4, "Ag 4d": 3, "the rest": 19}, "states_at_the_fermi_level_per_eV_per_atom_of_its_element": {"Hf 5d": 0.44, "Ag 4d": 0.04, "N 2p": 0.049}}, "structure": {"cell": {"a": 3.208, "b": 17.282, "c": 4.516}, "sites": [["Hf", "4c", 0, 0.111, 0.25], ["Hf", "4c", 0, 0.289, 0.25], ["Ag", "4c", 0, 0.456, 0.25], ["N", "4c", 0, 0.6987, 0.25]], "relaxed_in": "r²SCAN", "starting_structure": "a calculated one from the Alexandria database"}, "ground_state": {"method": "r²SCAN", "program": "our DFT code", "energy_above_hull_meV_per_atom": 28, "magnetic_order": "none"}, "notes_on_the_results": {"notes": ["Within 1.5 eV of the Fermi level the density of states, per eV and atom and averaged over about 0.1 eV, is highest (0.75) at +0.95 eV. Within 1.5 eV of the Fermi level it is lowest (0.28) at +0.10 eV."]}, "run_times": {"this_property": ["Our DFT code, r²SCAN single point with density of states (8 atoms, 968 k-points, 6,615-point k-mesh for the density of states): 52 s on 16 vCPUs (AMD EPYC)."]}}